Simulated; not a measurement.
{"material": "MgZn2", "space_group": "P6_3/mmc (194)", "method": "Plane-wave PAW DFT in our DFT code, on a perfect, fully ordered crystal, which may really be disordered, or stable only at another pressure or temperature. The main method, r²SCAN, relaxed it at 0 K within its space group, and searched its primitive cell for a lower electronic or magnetic state. Its Fermi surface is in r²SCAN, PBEsol, LAK (the meta-GGA of Lebeda, Aschebrock and Kümmel) and HSE06, all from that structure and any moments, with no further search. Spin–orbit coupling is left out unless it's named. The interpolated bands were cut into sheets at a row of energies, for a thermal mean at 295 K, and Chambers's formula was summed over the electrons' semiclassical orbits on them, without magnetic breakdown. Except in any section on phonons, the scattering isn't calculated. Every state is assumed to have either the same mean free path λ or the same relaxation time, whose size then cancels from the weak-field Hall coefficient. In r²SCAN, PBEsol, LAK and HSE06 the sheets are the program's coarser ones, since the run with the usual ones failed. The Hall tensors for assumed scattering in r²SCAN, PBEsol, LAK and HSE06, at 295 K, and any bands' parts of them, come instead from further runs, in which our own code summed the weak-field limit of Chambers's formula over the sheets' triangles, with no orbits. Those sheets were cut at the usual accuracy, though in r²SCAN, PBEsol, LAK and HSE06 without the program's optional refinement.", "definitions": "The Hall tensor R is that of E = (R B) × J, and is negative for electrons. Its mean is a third of its trace. The Hall density is 1/|eR|, from that mean, and counts the carriers only for a single round pocket. ρλ is the resistivity times an equal path, and its mean is that of the mean conductivity. The Hall mobility is the size of the mean R over the mean resistivity, so in an anisotropic metal it mixes directions. It's left out where the anisotropy is extreme, or puts it above the mobility for every choice of axes. The ballistic conductance is per area of the named plane. x lies along a, y in the plane of a and b, and z at right angles to both.", "tests": "Our tests, as shares of a Hall tensor's largest component (or of 0.5e-10 m³/C, if that is more), for assumed scattering: in the main method, finer meshes and sheets moved about 4,000 metals' tensors at 0 K by a median 0.3%, about one in 100 by over 10%, and the worst by 56%. Our own sum over the triangles stands in for the orbits where the usual sheets failed, where ρλ differs over tenfold between directions, or where the tensors at 0 and 295 K lie very far apart. In PBEsol, VASP with BoltzTraP2 repeated 131 cells of up to 8 atoms within a median 2.5% for equal paths and 5% for equal times, though a tenth were over about 20% off, and the worst 73%. The finer settings moved the mean transverse magnetoresistance at 100 T nm by a median 0.3% of itself and up to 20%, where it's over 0.001%. HSE06's k-mesh is twice as coarse as the others', and neither it nor the phonons' meshes were tested.", "lab_check": "Our Hall coefficients missed their lab check, which was fixed beforehand for equal paths. In 15 nonmagnetic compounds at room temperature, two of them silicides and none an aluminide, the main method's differed from the measured ones by a median 59%, with one sign wrong, and 5 of 14 elements' signs were wrong too. For equal times the compounds' differed by 57%, with no sign wrong. With the phonons' own scattering they differed by 39%, with no sign wrong, in the 14 that gave a value. Most of the measurements are of films or were read off figures, and three doubtful ones were left out. Other studies of three of our worst misses, which we looked for only afterwards, differ from those used by up to tenfold and lie nearer to ours, so these figures may overstate our errors up to twofold.", "series": ["Crystals in P6_3/mmc with 2+6 Zn and 4 X in the primitive cell: Hall coefficients"], "doubts": ["Some of these results are doubtful; see the notes after them."], "with_the_phonons'_scattering": "Its phonons weren't calculated, so its stability is unchecked too.", "Hall_coefficient_at_295_K_for_assumed_scattering_1e-10_m3_C": {"r²SCAN": {"equal_mean_free_paths": {"field along a": 6.26, "field along c": -1.29, "mean": 3.74}, "equal_relaxation_times": {"field along a": 8.59, "field along c": 3.35, "mean": 6.84}}, "PBEsol": {"equal_mean_free_paths": {"field along a": 4.46, "field along c": -1.53, "mean": 2.46}, "equal_relaxation_times": {"field along a": 6.67, "field along c": 2.54, "mean": 5.29}}, "LAK": {"equal_mean_free_paths": {"field along a": 6.93, "field along c": -1.09, "mean": 4.26}, "equal_relaxation_times": {"field along a": 10.2, "field along c": 4.24, "mean": 8.18}}, "HSE06": {"equal_mean_free_paths": {"field along a": 5.72, "field along c": -1.76, "mean": 3.23}, "equal_relaxation_times": {"field along a": 8.67, "field along c": 3.43, "mean": 6.93}}}, "its_mean_for_equal_paths": {"sign": "All 4 methods with a value have it positive, though they share that assumption.", "range_across_methods_1e-10_m3_C": 1.8, "as_percent_of_their_mean_size": 53.0}, "from_that_mean": {"r²SCAN": {"sign": "as of holes", "Hall_density_1e22_per_cm3": 1.67, "Hall_density_per_atom": 0.267, "Hall_mobility_for_each_nm_of_path_cm2_V_s": 2.32}, "PBEsol": {"sign": "as of holes", "Hall_density_1e22_per_cm3": 2.53, "Hall_density_per_atom": 0.406, "Hall_mobility_for_each_nm_of_path_cm2_V_s": 1.71}, "LAK": {"sign": "as of holes", "Hall_density_1e22_per_cm3": 1.47, "Hall_density_per_atom": 0.235, "Hall_mobility_for_each_nm_of_path_cm2_V_s": 2.45}, "HSE06": {"sign": "as of holes", "Hall_density_1e22_per_cm3": 1.94, "Hall_density_per_atom": 0.31, "Hall_mobility_for_each_nm_of_path_cm2_V_s": 1.99}}, "by_band_in_r²SCAN_for_equal_paths": {"about": "The bands near the Fermi level, upwards in energy, but for those with next to no part. Two that a screw axis sticks together on a face of the zone count as one.", "bands": [{"percent_of_the_conductivity": 3.0, "part_of_the_mean_Hall_coefficient_1e-10_m3_C": 0.738}, {"percent_of_the_conductivity": 53.2, "part_of_the_mean_Hall_coefficient_1e-10_m3_C": 8.86}, {"percent_of_the_conductivity": 43.9, "part_of_the_mean_Hall_coefficient_1e-10_m3_C": -5.86}]}, "magnetoresistance": {"about": "The rise of the resistivity in a field, in % and to no finer than 0.001, for equal paths. It depends only on the field times the path. A mean is over fields and currents along x, y and z. These values have no lab check.", "transverse_mean": {"r²SCAN": {"100 T nm": 4.3, "1000 T nm": 100.0}, "PBEsol": {"100 T nm": 4.5, "1000 T nm": 110.0}, "LAK": {"100 T nm": 4.2, "1000 T nm": 100.0}, "HSE06": {"100 T nm": 4.4, "1000 T nm": 110.0}}, "longitudinal_mean": {"r²SCAN": {"100 T nm": 1.7, "1000 T nm": 26.0}, "PBEsol": {"100 T nm": 1.9, "1000 T nm": 29.0}, "LAK": {"100 T nm": 1.6, "1000 T nm": 24.0}, "HSE06": {"100 T nm": 1.8, "1000 T nm": 27.0}}, "in_r²SCAN_at_100_T_nm": {"field along x": {"current along x": 1.6, "current along y": 3.3, "current along z": 4.7}, "field along y": {"current along x": 3.3, "current along y": 1.7, "current along z": 4.8}, "field along z": {"current along x": 4.8, "current along y": 4.8, "current along z": 1.8}}}, "Fermi_surface": {"r²SCAN": {"rho_lambda_1e-16_ohm_m2": {"along a": 15.9, "along c": 16.5, "mean": 16.1}, "mean_speed_1e5_m_s": 9.25, "ballistic_conductance_1e15_S_m2": {"(0001)": 0.428, "(10-10)": 0.456, "(11-20)": 0.467, "(10-11)": 0.466}}, "PBEsol": {"rho_lambda_1e-16_ohm_m2": {"along a": 14.3, "along c": 14.5, "mean": 14.4}, "mean_speed_1e5_m_s": 9.05, "ballistic_conductance_1e15_S_m2": {"(0001)": 0.486, "(10-10)": 0.509, "(11-20)": 0.522, "(10-11)": 0.519}}, "LAK": {"rho_lambda_1e-16_ohm_m2": {"along a": 17.2, "along c": 17.9, "mean": 17.4}, "mean_speed_1e5_m_s": 9.09, "ballistic_conductance_1e15_S_m2": {"(0001)": 0.396, "(10-10)": 0.423, "(11-20)": 0.432, "(10-11)": 0.432}}, "HSE06": {"rho_lambda_1e-16_ohm_m2": {"along a": 16.0, "along c": 16.5, "mean": 16.2}, "mean_speed_1e5_m_s": 9.77, "ballistic_conductance_1e15_S_m2": {"(0001)": 0.428, "(10-10)": 0.455, "(11-20)": 0.464, "(10-11)": 0.463}}}, "at_0_K": {"Hall_coefficient_1e-10_m3_C": {"r²SCAN": {"equal_mean_free_paths": {"field along a": 6.17, "field along c": -1.48, "mean": 3.62}, "equal_relaxation_times": {"field along a": 8.67, "field along c": 3.35, "mean": 6.9}}}, "largest_change_of_a_component_with_finer_meshes_and_sheets_in_r²SCAN": {"equal_mean_free_paths": {"1e-10_m3_C": 0.007, "percent_of_the_largest_component": 0.1}, "equal_relaxation_times": {"1e-10_m3_C": 0.016, "percent_of_the_largest_component": 0.2}}}, "copper_calculated_likewise": {"Hall_coefficient_at_295_K_1e-10_m3_C": {"with_the_phonons'_scattering": {"r²SCAN": -0.399, "PBEsol": -0.389, "RPBE": -0.477}, "equal_mean_free_paths": {"r²SCAN": -0.357, "PBEsol": -0.358, "LAK": -0.35, "HSE06": -0.375}, "equal_relaxation_times": {"r²SCAN": -0.452, "PBEsol": -0.453, "LAK": -0.444, "HSE06": -0.472}}, "transverse_magnetoresistance_at_100_T_nm_percent": {"r²SCAN": 0.027, "PBEsol": 0.027, "LAK": 0.027, "HSE06": 0.028}}, "structure_in_r²SCAN": {"conventional_cell": {"lengths_A": [5.1339, 5.1339, 8.4147], "angles_deg": [90.0, 90.0, 120.0]}, "primitive_vectors_A": [[5.1339, 0.0, 0.0], [-2.567, 4.4461, 0.0], [0.0, 0.0, 8.4147]], "fractional_sites": [["Mg", 0.3333, 0.6667, 0.0626], ["Mg", 0.6667, 0.3333, 0.5626], ["Mg", 0.6667, 0.3333, 0.9374], ["Mg", 0.3333, 0.6667, 0.4374], ["Zn", 0.0, 0.0, 0.0], ["Zn", 0.0, 0.0, 0.5], ["Zn", 0.8307, 0.6614, 0.25], ["Zn", 0.3386, 0.1693, 0.25], ["Zn", 0.8307, 0.1693, 0.25], ["Zn", 0.1693, 0.3386, 0.75], ["Zn", 0.6614, 0.8307, 0.75], ["Zn", 0.1693, 0.8307, 0.75]]}, "notes_on_the_results": {"doubts": ["For a field along at least one axis, the Hall coefficient's sign depends on the scattering.", "In r²SCAN its bands' parts of the mean Hall coefficient for equal paths nearly cancel, so unequal scattering could change even its sign."]}, "run_times": ["r²SCAN relaxation of the crystal, with a search for lower electronic states, in our DFT code (12 atoms): 49 s on 32 vCPUs (AMD EPYC).", "r²SCAN Fermi sheets at 295 K, with their orbits in a magnetic field, in our DFT code, in which at least one calculation stopped for want of memory: 88 s on 16 vCPUs (AMD EPYC).", "r²SCAN Fermi sheets at 295 K, with their orbits in a magnetic field, in our DFT code (12 atoms): 37 s on 16 vCPUs (AMD EPYC).", "r²SCAN Fermi sheets at 0 K, with their orbits in a magnetic field, in our DFT code, 2 runs (12 atoms): 40 to 62 s each on 16 vCPUs (AMD EPYC, Intel Xeon).", "PBEsol Fermi sheets at 295 K, with their orbits in a magnetic field, in our DFT code, in which at least one calculation stopped for want of memory: 196 s on 16 vCPUs (Intel Xeon).", "PBEsol Fermi sheets at 295 K, with their orbits in a magnetic field, in our DFT code (12 atoms): 34 s on 16 vCPUs (Intel Xeon).", "LAK Fermi sheets at 295 K, with their orbits in a magnetic field, in our DFT code, in which at least one calculation stopped for want of memory: 143 s on 16 vCPUs (AMD EPYC).", "LAK Fermi sheets at 295 K, with their orbits in a magnetic field, in our DFT code (12 atoms): 51 s on 16 vCPUs (AMD EPYC 9755).", "HSE06 Fermi sheets at 295 K, with their orbits in a magnetic field, in our DFT code, in which at least one calculation stopped for want of memory: 261 s on 16 vCPUs (Intel Xeon).", "HSE06 Fermi sheets at 295 K, with their orbits in a magnetic field, in our DFT code (12 atoms): 82 s on 16 vCPUs (AMD EPYC 9755).", "r²SCAN Fermi sheets at 295 K, for the sum over their triangles, in our DFT code (12 atoms): 30 s on 16 vCPUs (AMD EPYC).", "PBEsol Fermi sheets at 295 K, for the sum over their triangles, in our DFT code (12 atoms): 45 s on 16 vCPUs (Intel Xeon).", "LAK Fermi sheets at 295 K, for the sum over their triangles, in our DFT code (12 atoms): 35 s on 16 vCPUs (Intel Xeon).", "HSE06 Fermi sheets at 295 K, for the sum over their triangles, in our DFT code (12 atoms): 69 s on 16 vCPUs (Intel Xeon)."]}